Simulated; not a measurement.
{"material": "amorphous Al₅₅B₂₅Si₂₀ oxide", "family": "silicate glasses and oxynitrides", "design": {"base": "Al", "second": "B", "second_percent": 25, "third": "Si", "third_percent": 20, "fourth": null, "fourth_percent": 0, "nitrogen": 0}, "nominal_atomic_percent": {"Al": 21.15, "B": 9.62, "O": 61.54, "Si": 7.69}, "method": "One cell of this glass, which learned potentials quenched from the melt and DFT then relaxed. One cell's values scatter about the glass's. Springs kept the hot anions from pairing. So fast a quench leaves more disorder than a real glass has, and the composition may really crystallise or unmix. VASP then calculated the cells in r²SCAN+rVV10 at one k-point, without spin. A cell counts as relaxed if no force is over 0.15 eV/Å. A learned potential proposes how the ions follow a strain or a field, and directions in which it slides are pinned. That can leave one cell's modulus a fifth too high. The moduli are Voigt's averages, an upper bound. Neighbours are counted within 1.32 times the cation's usual distance to its three nearest anions, and their means are over the cations. The mean bond length averages each kind of bond's median. The formation energy is from the elements' crystals and molecules, whose runs had their own cutoff and k-meshes, with no correction. The electrons' responses are plain r²SCAN's. The spectrum is of independent electrons on a finer mesh, with the empty bands raised by HSE06's shift. Tauc's line is fitted where α is 30,000 to 200,000 per cm, and no gap is given where it ends well below the cells' lowest transitions. The index is at 633 nm, from ε∞ in a finite field, with that spectrum's dispersion.", "check_against_measurements": {"summary": "Against measurements on dense films and bulk glasses of oxides and oxynitrides, this method's mean error, and its root-mean-square error in a change, were: density 1% low and 5% (45 cases); Young's modulus 18% low and 21% (29 cases); index 1% high and 3% (34 cases); dielectric constant κ 3% low and 37% (76 cases); Tauc gap 13% low and 23% (31 cases, and 1 with no value). Over amorphous materials of all sorts, they were 1% high and 2% for 50 bond lengths, and 1% high and 13% for 53 coordination numbers. No formation energy or thermal conductivity was compared.", "properties": {"density": {"bar": "met", "least_change_taken_as_resolved": "12%"}, "Young's modulus": {"bar": "missed, with an error in a change of 21% (23% among films), against a bar of 11% and 64% for predicting no change", "least_change_taken_as_resolved": "26%"}, "refractive index": {"bar": "missed, with an error in a change of 4.1% among films, against a bar of 3.5% and 19% for predicting no change", "least_change_taken_as_resolved": "7%"}, "dielectric constant κ": {"bar": "missed, with an error in a change of 37% (45% among films), against a bar of 15% and 90% for predicting no change", "least_change_taken_as_resolved": "57%"}, "Tauc gap": {"bar": "missed, with an error in a change of 23%, against a bar of 9% and 39% for predicting no change", "least_change_taken_as_resolved": "26%"}, "mean bond length": {"bar": "missed, with an error in a change of 2.7% among films, against a bar of 2% and 22% for predicting no change", "least_change_taken_as_resolved": "4%"}, "mean coordination number": {"bar": "missed, with an error in a change of 13% (15% among films), against a bar of 10% and 69% for predicting no change", "least_change_taken_as_resolved": "17%"}}}, "atoms_in_the_cell": {"Al": 22, "B": 10, "O": 64, "Si": 8}, "density_g_per_cm3": 2.753, "youngs_modulus_gpa": 103.799, "mean_coordination": 4.05, "mean_bond_length_angstrom": 1.692, "formation_energy_ev_per_atom": -2.984, "bulk_modulus_gpa": 73.243, "shear_modulus_gpa": 41.066, "failures": [], "structure_from_the_learned_potential": {"cubic_cell_side_angstrom": 10.561, "positions_angstrom": {"Al": [[8.47, 5.821, 3.002], [4.522, 3.428, 6.575], [8.175, 10.425, 1.144], [3.782, 0.621, 7.996], [4.979, 8.266, 7.499], [10.048, 8.122, 10.372], [6.374, 4.126, 3.693], [2.341, 2.066, 5.445], [3.844, 3.075, 2.721], [4.024, 8.898, 1.952], [5.679, 10.477, 10.501], [0.563, 0.033, 5.55], [10.134, 2.755, 7.038], [3.74, 5.59, 2.075], [10.434, 1.518, 1.652], [5.087, 2.755, 9.783], [2.149, 3.232, 0.389], [7.388, 4.709, 6.166], [3.646, 5.412, 9.502], [10.318, 8.955, 2.711], [7.587, 6.618, 8.413], [3.696, 0.234, 4.036]], "B": [[7.495, 8.21, 2.961], [6.088, 1.968, 1.847], [7.545, 8.797, 9.153], [5.026, 5.79, 7.707], [8.932, 0.433, 3.825], [0.059, 4.021, 3.21], [2.122, 7.185, 2.997], [1.634, 7.222, 6.81], [1.99, 0.444, 1.733], [9.195, 1.682, 9.474]], "O": [[7.302, 9.809, 10.015], [3.501, 3.566, 9.827], [1.826, 1.579, 0.96], [4.634, 9.882, 7.352], [0.726, 8.855, 9.479], [0.025, 6.702, 0.688], [0.288, 7.042, 6.982], [0.254, 2.748, 2.815], [9.813, 4.878, 2.582], [5.269, 0.834, 4.626], [3.552, 1.961, 6.821], [2.964, 3.884, 5.444], [10.153, 2.014, 8.602], [3.14, 10.431, 2.216], [1.082, 7.937, 3.271], [0.79, 10.519, 2.129], [6.702, 2.642, 2.826], [0.614, 3.959, 0.108], [4.731, 5.688, 0.532], [3.114, 1.97, 3.812], [7.061, 5.338, 1.989], [6.814, 0.892, 6.853], [8.669, 8.006, 9.205], [4.855, 9.11, 0.516], [4.112, 4.796, 7.68], [8.581, 5.865, 7.058], [6.443, 7.462, 3.55], [4.778, 1.04, 9.488], [6.688, 8.25, 8.213], [8.264, 3.165, 6.863], [7.859, 1.761, 9.093], [2.057, 5.924, 9.786], [4.746, 2.16, 1.533], [9.937, 10.068, 4.226], [0.254, 4.338, 6.949], [2.273, 6.291, 6.054], [0.702, 4.476, 4.385], [5.788, 2.956, 8.025], [4.555, 6.81, 8.52], [2.577, 6.016, 3.622], [5.908, 3.791, 5.498], [0.186, 9.82, 7.014], [6.688, 9.328, 5.274], [2.749, 4.118, 1.793], [9.41, 1.201, 0.196], [9.512, 9.162, 1.117], [3.09, 7.369, 1.971], [8.039, 0.909, 4.697], [2.212, 0.164, 8.477], [0.55, 1.839, 5.862], [10.035, 5.656, 9.067], [7.131, 6.052, 9.972], [7.75, 5.04, 4.451], [7.268, 9.355, 2.349], [8.965, 0.819, 2.526], [2.268, 8.27, 7.375], [8.763, 7.611, 3.088], [4.419, 9.05, 3.737], [2.268, 0.131, 5.115], [4.982, 7.495, 5.894], [6.301, 3.663, 0.039], [4.752, 4.57, 3.153], [6.324, 5.689, 7.345], [6.646, 0.944, 1.077]], "Si": [[7.188, 2.188, 7.696], [6.622, 0.381, 5.331], [10.154, 5.683, 7.47], [6.386, 5.189, 0.508], [1.303, 9.46, 8.134], [2.041, 5.127, 4.966], [5.587, 8.302, 4.664], [0.563, 5.525, 10.288]]}}, "structure_relaxed_by_dft": {"cubic_cell_side_angstrom": 10.556, "positions_angstrom": {"Al": [[8.464, 5.819, 2.999], [4.516, 3.427, 6.576], [8.17, 10.425, 1.138], [3.778, 0.626, 8.006], [4.985, 8.265, 7.507], [10.045, 8.119, 10.377], [6.366, 4.127, 3.704], [2.344, 2.06, 5.444], [3.836, 3.077, 2.714], [4.022, 8.896, 1.945], [5.676, 10.473, 10.487], [0.563, 0.031, 5.548], [10.13, 2.756, 7.026], [3.741, 5.589, 2.068], [10.434, 1.51, 1.645], [5.076, 2.757, 9.792], [2.143, 3.232, 0.38], [7.383, 4.713, 6.162], [3.64, 5.415, 9.491], [10.312, 8.949, 2.715], [7.598, 6.617, 8.4], [3.693, 0.23, 4.028]], "B": [[7.491, 8.21, 2.958], [6.089, 1.978, 1.839], [7.55, 8.794, 9.147], [5.027, 5.793, 7.698], [8.931, 0.438, 3.82], [0.059, 4.008, 3.214], [2.12, 7.178, 3.002], [1.641, 7.223, 6.81], [1.993, 0.442, 1.725], [9.194, 1.679, 9.466]], "O": [[7.299, 9.81, 10.009], [3.493, 3.57, 9.816], [1.82, 1.582, 0.955], [4.648, 9.882, 7.391], [0.737, 8.841, 9.489], [0.019, 6.695, 0.695], [0.294, 7.039, 6.988], [0.247, 2.731, 2.819], [9.811, 4.878, 2.593], [5.264, 0.824, 4.619], [3.554, 1.952, 6.821], [2.973, 3.877, 5.455], [10.149, 2.009, 8.586], [3.148, 10.43, 2.214], [1.083, 7.934, 3.273], [0.794, 10.5, 2.116], [6.695, 2.649, 2.828], [0.599, 3.949, 0.115], [4.731, 5.68, 0.524], [3.11, 1.971, 3.806], [7.06, 5.346, 1.983], [6.817, 0.895, 6.85], [8.677, 8.005, 9.204], [4.856, 9.104, 0.506], [4.109, 4.798, 7.677], [8.582, 5.864, 7.044], [6.434, 7.459, 3.548], [4.772, 1.046, 9.49], [6.697, 8.243, 8.2], [8.256, 3.172, 6.86], [7.853, 1.769, 9.093], [2.044, 5.916, 9.773], [4.741, 2.177, 1.513], [9.94, 10.068, 4.224], [0.267, 4.335, 6.951], [2.274, 6.291, 6.046], [0.71, 4.462, 4.388], [5.774, 2.958, 8.027], [4.549, 6.814, 8.517], [2.574, 5.999, 3.615], [5.901, 3.794, 5.499], [0.188, 9.819, 7.019], [6.685, 9.317, 5.279], [2.746, 4.121, 1.779], [9.409, 1.192, 0.19], [9.498, 9.154, 1.121], [3.095, 7.364, 1.972], [8.032, 0.902, 4.693], [2.208, 0.176, 8.494], [0.551, 1.836, 5.854], [10.017, 5.646, 9.065], [7.135, 6.048, 9.955], [7.743, 5.044, 4.448], [7.262, 9.365, 2.358], [8.964, 0.821, 2.519], [2.274, 8.275, 7.379], [8.762, 7.607, 3.086], [4.41, 9.04, 3.734], [2.268, 0.126, 5.113], [4.969, 7.494, 5.899], [6.304, 3.66, 0.037], [4.749, 4.569, 3.147], [6.328, 5.692, 7.339], [6.642, 0.944, 1.071]], "Si": [[7.179, 2.194, 7.697], [6.619, 0.378, 5.332], [10.151, 5.679, 7.467], [6.389, 5.19, 0.501], [1.306, 9.461, 8.143], [2.048, 5.118, 4.967], [5.58, 8.295, 4.664], [0.552, 5.517, 10.286]]}}, "run_times": ["melt and quench on the learned potential PET-MAD-S 1.6 (with VASP's single points, to correct its pressure), 6 runs (99 to 104 atoms): 3,934 to 8,852 s each on 4 vCPUs (AMD EPYC, Intel Xeon).", "r²SCAN+rVV10 relaxation in VASP, 6 runs (99 to 104 atoms): 181 to 474 s each on 16 vCPUs (AMD EPYC, Intel Xeon).", "r²SCAN response to a field in VASP, 4 runs (99 to 104 atoms): 768 to 1,307 s each on 16 vCPUs (AMD EPYC).", "r²SCAN+rVV10 force constants in VASP, 4 runs (99 to 104 atoms): 564 to 629 s each on 16 vCPUs (AMD EPYC, Intel Xeon).", "r²SCAN+rVV10 elastic constants in VASP, 6 runs (99 to 104 atoms): 710 to 942 s each on 16 vCPUs (AMD EPYC, Intel Xeon).", "HSE06 levels in VASP, 4 runs (99 to 104 atoms): 94 to 126 s each on 16 vCPUs (AMD EPYC, Intel Xeon).", "r²SCAN optical spectrum in VASP, 4 runs (99 to 104 atoms): 550 to 749 s each on 16 vCPUs (AMD EPYC).", "r²SCAN response to a field in VASP (again, by damped steps, as the Born charges had missed their sum rule) (104 atoms): 1,020 s on 16 vCPUs (Intel Xeon)."]}